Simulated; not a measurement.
{"formula": "Sr2Ag4SnSb3", "space_group": "P-4m2", "property": "relaxed structure and formation energy", "method": {"name": "r²SCAN+rVV10", "program": "dft"}, "notes": ["A learned potential took the relaxation's first steps, and DFT finished it. No distortion of lower symmetry was looked for, except any that an order of spins or orbitals brings, so the crystal may be unstable against one.", "The values with spin–orbit coupling rest on a further run, with no atom moved. All the others leave it out.", "The hull is built from a list of measured and predicted phases of these elements, in the same method. Most of those were relaxed by a learned potential and then loosely by DFT, which in a few left the potential's cell as it was.", "In our tests the cohesive energies of 22 transition metals missed by 0.4 eV per atom on average, and a compound carries its elements' errors in proportion.", "The states at the Fermi level are averaged over about 0.1 eV.", "A label such as Ag1 counts that element's sites, in the structure's order.", "Our list of phases has no other structure of this formula, so none was compared."], "structure": {"cell": {"a": 4.613, "c": 11.99}, "sites": [["Sr", "2g", 0, 0.5, 0.2373], ["Ag", "1a", 0, 0, 0], ["Ag", "1b", 0.5, 0.5, 0], ["Ag", "2g", 0, 0.5, 0.6402], ["Sn", "1c", 0.5, 0.5, 0.5], ["Sb", "1d", 0, 0, 0.5], ["Sb", "2g", 0, 0.5, 0.8637]], "relaxed_in": "r²SCAN+rVV10", "before_relaxation": {"source": "a calculated one from the Alexandria database", "space_group": "P-4m2", "cell": {"a": 4.654, "c": 12.234}, "sites": [["Sr", "2g", 0, 0.5, 0.236], ["Ag", "1a", 0, 0, 0], ["Ag", "1b", 0.5, 0.5, 0], ["Ag", "2g", 0, 0.5, 0.642], ["Sn", "1c", 0.5, 0.5, 0.5], ["Sb", "1d", 0, 0, 0.5], ["Sb", "2g", 0, 0.5, 0.8641]]}}, "values": {"formation_energy_eV_per_atom": -0.491, "energy_above_hull_meV_per_atom": 35, "cohesive_energy_eV_per_atom": 3.33, "band_gap_eV": 0.0, "states_at_fermi_level_per_eV_per_atom": 0.31, "unenhanced_sommerfeld_coefficient_mJ_per_K2_per_mol_of_atoms": 0.72, "density_g_per_cm3": 7.1, "volume_Å3_per_atom": 25.51, "magnetic_order": "none", "formation_energy_with_spin_orbit_eV_per_atom": -0.491, "band_gap_with_spin_orbit_eV": 0.0, "states_at_fermi_level_with_spin_orbit_per_eV_per_atom": 0.29, "dimensions_of_bonding": 3, "is_polar": false, "nearest_neighbours_Å": {"Ag–Sb": 2.68, "Ag–Sn": 2.85, "Sr–Sb": 3.48}, "neighbours": {"Sr": "6 Sb (4 at 3.48 and 2 at 3.90 Å), 8 Ag (4 at 3.58 and 4 at 3.66 Å) and 2 Sn at 3.90 Å [1 more Sb at 4.48 Å]", "Ag1 and Ag2": "4 Sb at 2.83 Å, 4 Ag at 3.26 Å and 4 Sr at 3.66 Å", "Ag3": "3 Sb (1 at 2.68 and 2 at 2.85 Å), 2 Sn at 2.85 Å and 4 Sr at 3.58 Å", "Sn": "4 Ag at 2.85 Å, 4 Sb at 3.26 Å and 4 Sr at 3.90 Å [distorted cuboctahedron]", "Sb1": "4 Ag at 2.85 Å, 4 Sn at 3.26 Å and 4 Sr at 3.90 Å [distorted cuboctahedron]", "Sb2": "5 Ag (1 at 2.68 and 4 at 2.83 Å) and 4 Sr at 3.48 Å"}, "lowest_mixture_of_other_formulas": [{"formula": "SrAgSb", "space_group": "P6_3/mmc", "share_of_atoms": 0.5, "formation_energy_eV_per_atom": -0.87, "structure_is_by_analogy": true}, {"formula": "SrSn3Sb4", "space_group": "Pnma", "share_of_atoms": 0.267, "formation_energy_eV_per_atom": -0.342, "structure_is_from": "the Materials Project"}, {"formula": "Ag", "share_of_atoms": 0.233}], "energy_above_that_mixture_meV_per_atom": 35}, "notes_on_the_results": {"notes": ["The formation energy is relative to fcc Sr (ferromagnetic in r²SCAN+rVV10, unlike the real metal; the moments lower that metal by about 8 meV per Sr atom), fcc Ag, grey Sn and rhombohedral Sb.", "No lower state came from starting with parallel spins."], "on_the_method": {"known_error": "On compounds with a large volume per atom in our tests, it missed measured formation enthalpies by 0.06 eV per atom and volumes by 1.7% on average. Its competing phases and elements may have used any of our builds. Put on one zero, their energies agreed within 0.13 meV per atom in nine of ten, but about one magnetic run in fifty ended in another state."}}, "run_times": {"relaxation_and_ground_state": ["The learned potential PET-MAD, first guess at the structure, which DFT may not use (10 atoms): 14 s on 4 vCPUs (AMD EPYC).", "r²SCAN+rVV10 single point, 5 runs (10 atoms): from 13 s (128 k-points, light settings) to 30 s (384 k-points) on 4 vCPUs (AMD EPYC), summing to 1.7 min.", "r²SCAN+rVV10 relaxation (10 atoms, 144 k-points, 4 steps): 24 s on 16 vCPUs (Intel Xeon).", "r²SCAN+rVV10 single point with band energies (10 atoms, 196 k-points, bands at 101 k-points): 18 s on 16 vCPUs (AMD EPYC).", "r²SCAN+rVV10 single point with density of states (10 atoms, 147 k-points, 1,176-point k-mesh for the density of states): 27 s on 16 vCPUs (Intel Xeon).", "r²SCAN+rVV10+SOC single point with density of states (10 atoms, 147 k-points, 1,176-point k-mesh for the density of states): 57 s on 16 vCPUs (AMD EPYC).", "Together these used 41 vCPU-minutes."]}}